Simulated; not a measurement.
{"formula": "Bi4GeTe7", "space_group": "P-3m1", "property": "the gap in a hybrid made for molecules, with unscreened exchange at long range", "method": {"name": "a long-range corrected hybrid, starting from the crystal as relaxed in r²SCAN+rVV10", "program": "dft", "settings": {"hybrid": "LC-wPBE"}, "run_in": "LC-ωPBE", "as_run": ["The DFT code calculated the crystal as relaxed in r²SCAN+rVV10, with no atom moved, in LC-ωPBE, which has no exact exchange at short range and 100% at long range, on PBE."], "in_general": "CAM-B3LYP (Yanai et al., 2004) and LC-ωPBE (Vydrov and Scuseria, 2006) lack a crystal's screening. Spin–orbit coupling and zero-point motion are left out. Allowing for those, in our tests CAM-B3LYP's gaps were 1 to 3 eV too wide in semiconductors and main-group oxides, and LC-ωPBE's 4 to 5, reaching 5 and 7 with partly filled d shells. CAM-B3LYP was within about 1 eV in alkali halides and alkaline-earth fluorides. The DFT code gives the levels and the moments. Our own scripts find the band edges, taking levels between the k-mesh's points from a like hybrid of shorter range.", "caveats": ["Spin–orbit coupling, which is left out, may narrow this gap. In our tests on 266 insulators with bismuth, pooled over methods from PBE and r²SCAN to hybrids and G₀W₀, it took 0.45 eV off the gap in the median, and up to 1.7.", "The real crystal has Ge and Bi partly mixed. This is an ordered model of it."]}, "notes": ["The DFT code calculated the crystal as relaxed in r²SCAN+rVV10, with no atom moved, in LC-ωPBE, which has no exact exchange at short range and 100% at long range, on PBE."], "structure": {"cell": {"a": 4.359, "c": 24.436}, "sites": [["Bi", "2d", "1/3", "2/3", 0.1523], ["Bi", "2d", "1/3", "2/3", 0.4159], ["Ge", "1a", 0, 0, 0], ["Te", "1b", 0, 0, 0.5], ["Te", "2c", 0, 0, 0.2231], ["Te", "2d", "1/3", "2/3", 0.6549], ["Te", "2d", "1/3", "2/3", 0.9329]], "relaxed_in": "r²SCAN+rVV10", "starting_structure": "a calculated one from the Materials Project"}, "values": {"band_gap_by_LC-ωPBE_in_eV": 4.53}, "notes_on_the_results": {"notes": ["Band gap (LC-ωPBE): 4.53 eV, direct, at A. Spin–orbit coupling, which is left out, may narrow this gap. In our tests on 266 insulators with bismuth, pooled over methods from PBE and r²SCAN to hybrids and G₀W₀, it took 0.45 eV off the gap in the median, and up to 1.7. r²SCAN+rVV10's own gap is 0.79 eV, and direct."]}, "run_times": {"this_calculation": ["LC-ωPBE single point (12 atoms, 36 k-points): 2.3 min on 16 vCPUs (AMD EPYC).", "The DFT code, double-range-separated hybrid single point with band energies (12 atoms, 36 k-points, bands at 5 k-points): 5.7 min on 16 vCPUs (Intel Xeon).", "Together these used 2.1 vCPU-hours."]}}